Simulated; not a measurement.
{"series": "HfO2 with 2n Tm on cation sites and n anion vacancies, in a cell of 32 formula units, stress-free", "what_changes": "the number n", "about": "These values are gathered from the members' own records, and the series may have further members that aren't given here. A pair of members is compared in the methods that have both. The methods disagree on it if two put it in opposite orders, each by more than any stated margin, and it's otherwise too close to tell if one is within that margin. Signs are counted likewise. A percentage is null where the mean size is within the margin. Agreement between methods doesn't show that they're right.", "quantities": [{"quantity": "the monoclinic (P2₁/c) phase's energy over the polar phase's, in meV per formula unit", "methods_and_checks": ["DFT, from structures that the learned potential PET-MAD proposed. Each semilocal functional has its own relaxations, and any other method is a single point on those of r²SCAN+rVV10. The nearest checks against measurements follow, for r²SCAN+rVV10. The tetragonal phase's energy over the monoclinic's at 0 K, against the heats of that change in hot HfO2 and ZrO2: 28% too high on 2 values (mark 30%); the change is 98% off. This missed our marks. Whether the dopants with which one lab found a high remanent polarisation (Y, La, Sr, Ba, Nd, Sm and Er) favour polar over monoclinic HfO2, at 6.25%, more than those with a low one (Al, Ga, In, Mg, Co and Ni): 42 of 42 pairs go the right way. This met our marks. The order within either group wasn't tested. Which way HfO2's phases move with more Y, Sr, Ba, Mg or Ce, against experiment: 5 of 6 go the right way. This met our marks. The wrong one is Mg's."], "members": [{"member": "n = 0 (Hf32O64)", "r²SCAN+rVV10": -44.2, "r²SCAN": -61.7, "PBEsol": -60.8, "LDA": -49.6, "HSE06": -69.3, "RPA@r²SCAN": -45.1}, {"member": "n = 1 (Hf30Tm2O63)", "r²SCAN+rVV10": -36.1, "r²SCAN": -52.8, "PBEsol": -52.1, "LDA": -41.0, "HSE06": -61.0}, {"member": "n = 2 (Hf28Tm4O62)", "r²SCAN": -37.3, "PBEsol": -35.6, "LDA": -23.4, "HSE06": -45.2}]}, {"quantity": "the tetragonal (P4₂/nmc) phase's energy over the polar phase's, in meV per formula unit", "methods_and_checks": ["DFT, from structures that the learned potential PET-MAD proposed. Each semilocal functional has its own relaxations, and any other method is a single point on those of r²SCAN+rVV10. The nearest checks against measurements follow, for r²SCAN+rVV10. The tetragonal phase's energy over the monoclinic's at 0 K, against the heats of that change in hot HfO2 and ZrO2: 28% too high on 2 values (mark 30%); the change is 98% off. This missed our marks. Whether the dopants with which one lab found a high remanent polarisation (Y, La, Sr, Ba, Nd, Sm and Er) favour polar over monoclinic HfO2, at 6.25%, more than those with a low one (Al, Ga, In, Mg, Co and Ni): 42 of 42 pairs go the right way. This met our marks. The order within either group wasn't tested. Which way HfO2's phases move with more Y, Sr, Ba, Mg or Ce, against experiment: 5 of 6 go the right way. This met our marks. The wrong one is Mg's."], "members": [{"member": "n = 0 (Hf32O64)", "r²SCAN+rVV10": 81.3, "r²SCAN": 82.7, "PBEsol": 75.3, "LDA": 68.3, "HSE06": 77.2, "RPA@r²SCAN": 74.4}, {"member": "n = 1 (Hf30Tm2O63)", "note": "Its own record lists a doubt. Of the Hf and Zr that could have eight bonds in the tetragonal cell, fewer keep them in r²SCAN (53%) than in r²SCAN+rVV10 (99%). So that cell has distorted there, and part of the difference between the functionals is one of structure.", "r²SCAN+rVV10": 42.2, "PBEsol": 39.2, "LDA": 27.6, "HSE06": 40.4}, {"member": "n = 2 (Hf28Tm4O62)", "note": "Its own record lists a doubt. The cell that is listed as tetragonal is so only on average. It has distorted with the cell's own period, and only 48% of the Hf and Zr that could have eight bonds keep them. An undistorted tetragonal phase would lie higher.", "r²SCAN": -5.9, "PBEsol": -10.1, "LDA": -22.1, "HSE06": -8.8}]}, {"quantity": "the polar phase's gap, in eV", "methods_and_checks": ["DFT, from structures that the learned potential PET-MAD proposed. Each semilocal functional has its own relaxations, and any other method is a single point on those of r²SCAN+rVV10. The gap counts a defect's level. The nearest checks against measurements follow. The HSE06 gap, against a film of Hf0.5Zr0.5O2: 6% too high on 1 value (mark 10%). This met our marks."], "members": [{"member": "n = 0 (Hf32O64)", "r²SCAN+rVV10": 4.98, "r²SCAN": 4.98, "PBEsol": 4.38, "LDA": 4.37, "HSE06": 6.14, "G₀W₀@r²SCAN": 6.47}, {"member": "n = 1 (Hf30Tm2O63)", "r²SCAN+rVV10": 3.81, "r²SCAN": 3.9, "PBEsol": 3.42, "LDA": 3.37, "HSE06": 4.94}, {"member": "n = 2 (Hf28Tm4O62)", "r²SCAN+rVV10": 4.28, "r²SCAN": 4.33, "PBEsol": 3.82, "LDA": 3.83, "HSE06": 5.43}], "agreement": {"margin": 0.03, "all methods": {"on_each_member's_sign": {"agree": 3, "disagree": 0}, "on_each_pair's_order": {"agree": 3, "disagree": 0}}, "r²SCAN against r²SCAN+rVV10": {"on_each_member's_sign": {"agree": 3, "disagree": 0}, "on_each_pair's_order": {"agree": 3, "disagree": 0}, "mean_difference": 0.0467, "mean_absolute_difference_as_percent_of_the_mean_size": 1.1, "mean_absolute_difference_in_changes_between_members_as_percent_of_their_mean_size": 7.7}, "PBEsol against r²SCAN+rVV10": {"on_each_member's_sign": {"agree": 3, "disagree": 0}, "on_each_pair's_order": {"agree": 3, "disagree": 0}, "mean_difference": -0.483, "mean_absolute_difference_as_percent_of_the_mean_size": 11.1, "mean_absolute_difference_in_changes_between_members_as_percent_of_their_mean_size": 17.9}, "LDA against r²SCAN+rVV10": {"on_each_member's_sign": {"agree": 3, "disagree": 0}, "on_each_pair's_order": {"agree": 3, "disagree": 0}, "mean_difference": -0.5, "mean_absolute_difference_as_percent_of_the_mean_size": 11.5, "mean_absolute_difference_in_changes_between_members_as_percent_of_their_mean_size": 14.5}, "HSE06 against r²SCAN+rVV10": {"on_each_member's_sign": {"agree": 3, "disagree": 0}, "on_each_pair's_order": {"agree": 3, "disagree": 0}, "mean_difference": 1.15, "mean_absolute_difference_as_percent_of_the_mean_size": 26.3, "mean_absolute_difference_in_changes_between_members_as_percent_of_their_mean_size": 2.6}}}, {"quantity": "the barrier to uniform reversal by the tetragonal structure, in meV per formula unit", "methods_and_checks": ["DFT, from structures that the learned potential PET-MAD proposed. Each semilocal functional has its own relaxations, and any other method is a single point on those of r²SCAN+rVV10. A barrier is its top over the starting state, so it leaves out the larger climb from any lower structure on the way. Barriers have no measured values. The nearest checks against measurements follow, for r²SCAN+rVV10. The steepest slope of a uniform reversal's energy against its polarisation, on the route where it's least, against the coercive fields along c of (111) HfO2 films with Ce, Y or Zr: 7.7 times as large on 5 values (mark 50%). This missed our marks. Films switch by nuclei and moving walls."], "members": [{"member": "n = 0 (Hf32O64)", "r²SCAN+rVV10": 85.6, "r²SCAN": 84.6, "PBEsol": 79.8, "LDA": 78.9, "HSE06": 80.2, "RPA@r²SCAN": 83.9}, {"member": "n = 1 (Hf30Tm2O63)", "r²SCAN+rVV10": 66.0, "r²SCAN": 70.3, "PBEsol": 61.7, "LDA": 60.4, "HSE06": 60.6}, {"member": "n = 2 (Hf28Tm4O62)", "r²SCAN+rVV10": 39.3, "r²SCAN": 41.6, "PBEsol": 36.5, "LDA": 31.7, "HSE06": 37.4}], "agreement": {"margin": 2.0, "all methods": {"on_each_member's_sign": {"agree": 3, "disagree": 0}, "on_each_pair's_order": {"agree": 3, "disagree": 0}}, "r²SCAN against r²SCAN+rVV10": {"on_each_member's_sign": {"agree": 3, "disagree": 0}, "on_each_pair's_order": {"agree": 3, "disagree": 0}, "mean_difference": 1.87, "mean_absolute_difference_as_percent_of_the_mean_size": 4.0, "mean_absolute_difference_in_changes_between_members_as_percent_of_their_mean_size": 11.4}, "PBEsol against r²SCAN+rVV10": {"on_each_member's_sign": {"agree": 3, "disagree": 0}, "on_each_pair's_order": {"agree": 3, "disagree": 0}, "mean_difference": -4.3, "mean_absolute_difference_as_percent_of_the_mean_size": 6.8, "mean_absolute_difference_in_changes_between_members_as_percent_of_their_mean_size": 6.5}, "LDA against r²SCAN+rVV10": {"on_each_member's_sign": {"agree": 3, "disagree": 0}, "on_each_pair's_order": {"agree": 3, "disagree": 0}, "mean_difference": -6.63, "mean_absolute_difference_as_percent_of_the_mean_size": 10.4, "mean_absolute_difference_in_changes_between_members_as_percent_of_their_mean_size": 4.3}, "HSE06 against r²SCAN+rVV10": {"on_each_member's_sign": {"agree": 3, "disagree": 0}, "on_each_pair's_order": {"agree": 3, "disagree": 0}, "mean_difference": -4.23, "mean_absolute_difference_as_percent_of_the_mean_size": 6.7, "mean_absolute_difference_in_changes_between_members_as_percent_of_their_mean_size": 7.6}}}, {"quantity": "the barrier to uniform reversal across the cation planes, in meV per formula unit", "methods_and_checks": ["DFT, from structures that the learned potential PET-MAD proposed. Each semilocal functional has its own relaxations, and any other method is a single point on those of r²SCAN+rVV10. A barrier is its top over the starting state, so it leaves out the larger climb from any lower structure on the way. Barriers have no measured values. The nearest checks against measurements follow, for r²SCAN+rVV10. The steepest slope of a uniform reversal's energy against its polarisation, on the route where it's least, against the coercive fields along c of (111) HfO2 films with Ce, Y or Zr: 7.7 times as large on 5 values (mark 50%). This missed our marks. Films switch by nuclei and moving walls."], "members": [{"member": "n = 0 (Hf32O64)", "r²SCAN+rVV10": 167.7, "r²SCAN": 182.0, "PBEsol": 170.5, "LDA": 166.2, "HSE06": 200.1, "RPA@r²SCAN": 180.2}, {"member": "n = 1 (Hf30Tm2O63)", "r²SCAN+rVV10": 166.0, "r²SCAN": 178.1, "PBEsol": 166.6, "LDA": 164.0, "HSE06": 194.9}, {"member": "n = 2 (Hf28Tm4O62)", "r²SCAN+rVV10": 182.8, "r²SCAN": 191.3, "PBEsol": 177.5, "LDA": 178.3, "HSE06": 204.6}], "agreement": {"margin": 2.0, "all methods": {"on_each_member's_sign": {"agree": 3, "disagree": 0}, "on_each_pair's_order": {"agree": 2, "disagree": 0, "too_close_to_tell": 1}}, "r²SCAN against r²SCAN+rVV10": {"on_each_member's_sign": {"agree": 3, "disagree": 0}, "on_each_pair's_order": {"agree": 2, "disagree": 0, "too_close_to_tell": 1}, "mean_difference": 11.6, "mean_absolute_difference_as_percent_of_the_mean_size": 6.8, "mean_absolute_difference_in_changes_between_members_as_percent_of_their_mean_size": 34.5}, "PBEsol against r²SCAN+rVV10": {"on_each_member's_sign": {"agree": 3, "disagree": 0}, "on_each_pair's_order": {"agree": 2, "disagree": 0, "too_close_to_tell": 1}, "mean_difference": -0.633, "mean_absolute_difference_as_percent_of_the_mean_size": 1.7, "mean_absolute_difference_in_changes_between_members_as_percent_of_their_mean_size": 48.2}, "LDA against r²SCAN+rVV10": {"on_each_member's_sign": {"agree": 3, "disagree": 0}, "on_each_pair's_order": {"agree": 2, "disagree": 0, "too_close_to_tell": 1}, "mean_difference": -2.67, "mean_absolute_difference_as_percent_of_the_mean_size": 1.5, "mean_absolute_difference_in_changes_between_members_as_percent_of_their_mean_size": 17.9}, "HSE06 against r²SCAN+rVV10": {"on_each_member's_sign": {"agree": 3, "disagree": 0}, "on_each_pair's_order": {"agree": 2, "disagree": 0, "too_close_to_tell": 1}, "mean_difference": 27.7, "mean_absolute_difference_as_percent_of_the_mean_size": 16.1, "mean_absolute_difference_in_changes_between_members_as_percent_of_their_mean_size": 63.1}}}, {"quantity": "the barrier on the lowest free path found, in meV per formula unit", "methods_and_checks": ["DFT, from structures that the learned potential PET-MAD proposed. Each semilocal functional has its own relaxations, and any other method is a single point on those of r²SCAN+rVV10. A barrier is its top over the starting state, so it leaves out the larger climb from any lower structure on the way. On a free path the rows of atoms needn't reverse in step, so its barrier depends on the cell's size. The main method is r²SCAN+rVV10. The other methods have only the saddle that is highest in the main one. Barriers have no measured values. The nearest checks against measurements follow, for r²SCAN+rVV10. The steepest slope of a uniform reversal's energy against its polarisation, on the route where it's least, against the coercive fields along c of (111) HfO2 films with Ce, Y or Zr: 7.7 times as large on 5 values (mark 50%). This missed our marks. Films switch by nuclei and moving walls."], "members": [{"member": "n = 0 (Hf32O64)", "r²SCAN+rVV10": 60.9, "r²SCAN": 65.4, "PBEsol": 60.0, "LDA": 59.7}, {"member": "n = 1 (Hf30Tm2O63)", "r²SCAN+rVV10": 52.4, "r²SCAN": 56.8, "PBEsol": 51.5, "LDA": 50.7, "HSE06": 62.1}, {"member": "n = 2 (Hf28Tm4O62)", "r²SCAN+rVV10": 34.9, "r²SCAN": 35.3, "PBEsol": 32.4, "LDA": 30.0, "HSE06": 32.3}]}, {"quantity": "the polarisation that reverses by the tetragonal structure, in μC/cm²", "methods_and_checks": ["DFT, from structures that the learned potential PET-MAD proposed. Each semilocal functional has its own relaxations, and any other method is a single point on those of r²SCAN+rVV10. The nearest checks against measurements follow, for r²SCAN+rVV10. The polarisation by the tetragonal route, against spontaneous ones inferred from Y-doped HfO2 films: 12% off on 3 values (mark 20%). This met our marks. That polarisation, against √3 times the remanent one of (111) HfO2 films with Ce, Y or Zr: 2.1 times as large on 5 values (mark 20%); the changes are 46% off; 2 of 2 go the right way. This missed our marks. A remanent value counts only the part of a film that is polar and switches."], "members": [{"member": "n = 0 (Hf32O64)", "r²SCAN+rVV10": 53.9, "r²SCAN": 52.2, "PBEsol": 54.4, "LDA": 56.9}, {"member": "n = 1 (Hf30Tm2O63)", "r²SCAN+rVV10": 49.6, "r²SCAN": 47.9, "PBEsol": 49.9, "LDA": 52.1}, {"member": "n = 2 (Hf28Tm4O62)", "r²SCAN+rVV10": 38.6, "r²SCAN": 37.8, "PBEsol": 39.0, "LDA": 39.6}], "agreement": {"margin": 0.3, "all methods": {"on_each_member's_sign": {"agree": 3, "disagree": 0}, "on_each_pair's_order": {"agree": 3, "disagree": 0}}, "r²SCAN against r²SCAN+rVV10": {"on_each_member's_sign": {"agree": 3, "disagree": 0}, "on_each_pair's_order": {"agree": 3, "disagree": 0}, "mean_difference": -1.4, "mean_absolute_difference_as_percent_of_the_mean_size": 3.0, "mean_absolute_difference_in_changes_between_members_as_percent_of_their_mean_size": 5.9}, "PBEsol against r²SCAN+rVV10": {"on_each_member's_sign": {"agree": 3, "disagree": 0}, "on_each_pair's_order": {"agree": 3, "disagree": 0}, "mean_difference": 0.4, "mean_absolute_difference_as_percent_of_the_mean_size": 0.8, "mean_absolute_difference_in_changes_between_members_as_percent_of_their_mean_size": 1.3}, "LDA against r²SCAN+rVV10": {"on_each_member's_sign": {"agree": 3, "disagree": 0}, "on_each_pair's_order": {"agree": 3, "disagree": 0}, "mean_difference": 2.17, "mean_absolute_difference_as_percent_of_the_mean_size": 4.6, "mean_absolute_difference_in_changes_between_members_as_percent_of_their_mean_size": 13.1}}}, {"quantity": "the polarisation that reverses across the cation planes, in μC/cm²", "methods_and_checks": ["DFT, from structures that the learned potential PET-MAD proposed. Each semilocal functional has its own relaxations, and any other method is a single point on those of r²SCAN+rVV10. The nearest checks against measurements follow, for r²SCAN+rVV10. The polarisation by the tetragonal route, against spontaneous ones inferred from Y-doped HfO2 films: 12% off on 3 values (mark 20%). This met our marks. That polarisation, against √3 times the remanent one of (111) HfO2 films with Ce, Y or Zr: 2.1 times as large on 5 values (mark 20%); the changes are 46% off; 2 of 2 go the right way. This missed our marks. A remanent value counts only the part of a film that is polar and switches."], "members": [{"member": "n = 0 (Hf32O64)", "r²SCAN+rVV10": 68.2, "r²SCAN": 69.3, "PBEsol": 67.7, "LDA": 67.4}, {"member": "n = 1 (Hf30Tm2O63)", "r²SCAN+rVV10": 67.2, "r²SCAN": 68.4, "PBEsol": 67.0, "LDA": 66.9}, {"member": "n = 2 (Hf28Tm4O62)", "r²SCAN+rVV10": 70.0, "r²SCAN": 70.4, "PBEsol": 69.7, "LDA": 70.8}], "agreement": {"margin": 0.3, "all methods": {"on_each_member's_sign": {"agree": 3, "disagree": 0}, "on_each_pair's_order": {"agree": 3, "disagree": 0}}, "r²SCAN against r²SCAN+rVV10": {"on_each_member's_sign": {"agree": 3, "disagree": 0}, "on_each_pair's_order": {"agree": 3, "disagree": 0}, "mean_difference": 0.9, "mean_absolute_difference_as_percent_of_the_mean_size": 1.3, "mean_absolute_difference_in_changes_between_members_as_percent_of_their_mean_size": 28.6}, "PBEsol against r²SCAN+rVV10": {"on_each_member's_sign": {"agree": 3, "disagree": 0}, "on_each_pair's_order": {"agree": 3, "disagree": 0}, "mean_difference": -0.333, "mean_absolute_difference_as_percent_of_the_mean_size": 0.5, "mean_absolute_difference_in_changes_between_members_as_percent_of_their_mean_size": 10.7}, "LDA against r²SCAN+rVV10": {"on_each_member's_sign": {"agree": 3, "disagree": 0}, "on_each_pair's_order": {"agree": 3, "disagree": 0}, "mean_difference": -0.1, "mean_absolute_difference_as_percent_of_the_mean_size": 0.9, "mean_absolute_difference_in_changes_between_members_as_percent_of_their_mean_size": 57.1}}}]}